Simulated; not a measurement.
{"formula": "Rb2USe2Br2", "space_group": "I4/mmm", "property": "electric field gradients and quadrupole couplings", "method": {"name": "r²SCAN+rVV10", "program": "dft", "known_error": "In our tests on 74 crystals, none a known magnet or with a U, 83 quadrupole couplings lay typically 10% from the measured ones, but small ones can be far off, and in four salts with nearly degenerate d orbitals Fe's Mössbauer splittings were mostly 1.6 to 3 times too large."}, "notes": ["The gradients are for atoms at rest. Vzz is the tensor's principal value of largest size. A coupling is the size of eQVzz/h, for the isotope's tabulated quadrupole moment Q (Stone, IAEA, INDC(NDS)-0833, 2021).", "Spin–orbit coupling is left out, which can move the gradients at and beside U. In our tests it moved some heavy elements' by next to nothing, and Bi's in Bi₂Se₃ by over half.", "The remaining notes are on the crystal's structure and ground state.", "A partly filled 5f shell has several states in r²SCAN, and a calculation can end in one that is up to 0.1 eV per atom above the lowest, with another gap and another ranking of the magnetic orders.", "The ground state's moments on uranium are the spins alone, without the orbital moments that spin–orbit coupling brings. The real moments on uranium, and their order, may be quite different, or they may vanish.", "r²SCAN puts the filled 5f levels of uranium too high and the empty ones too low, so the real gap may be much wider than r²SCAN's.", "With spin–orbit coupling a gap in r²SCAN+rVV10 is usually too narrow, so it needn't be nearer the real one than the gap without.", "r²SCAN+rVV10 can choose the wrong magnetic order, or give one to a crystal that really has none."], "caution": "Some of these results are doubtful; see the notes after them.", "structure": {"cell": {"a": 5.506, "c": 17.242}, "sites": [["Rb", "4e", 0, 0, 0.3648], ["U", "2a", 0, 0, 0], ["Se", "4c", 0, 0.5, 0], ["Br", "4e", 0, 0, 0.1681]], "relaxed_in": "r²SCAN+rVV10", "starting_structure": "a calculated one from the Alexandria database"}, "values": {"sites": {"Rb": {"Vzz_1e21_V_per_m2": -1.87, "asymmetry": 0.04, "isotope": "87Rb", "quadrupole_coupling_size_MHz": 6.02, "highest_NQR_line_MHz": 3.01}, "U": {"Vzz_1e21_V_per_m2": null}, "Se": {"Vzz_1e21_V_per_m2": 1.57, "asymmetry": 0.81}, "Br": {"Vzz_1e21_V_per_m2": 6.83, "asymmetry": 0.0, "Vzz_axis": "along c (towards a neighbouring U)", "isotope": "79Br", "quadrupole_coupling_size_MHz": 51.0, "highest_NQR_line_MHz": 25.5}}}, "ground_state": {"method": "r²SCAN+rVV10", "program": "dft", "energy_above_hull_meV_per_atom": 66, "magnetic_order": "antiferromagnetic"}, "notes_on_the_results": {"notes": ["In 10²¹ V/m², Vzz comes out as +5.74 (asymmetry 0.66) at U. That isn't given as a value, since the f shell may be partly filled, and this calculation can't be relied on for which of its orbitals are filled.", "By Löwdin's projections, Br's p orbital along the axis of Vzz holds 1.79 electrons, and the two across it 1.88 each on average. These counts move charge from anions to cations, so they compare only between sites with like neighbours, and to about 0.03 electron. In our tests an imbalance of under 0.2 electron followed the gradient poorly.", "The gradients are those of the magnetic state, whose order, uneven filling of the orbitals or slight distortion can give a site a gradient or an asymmetry that the structure's symmetry forbids. Where it makes a site's atoms differ, the largest is given. Vzz runs from −0.72 to +1.57 at Se. An NQR line leaves out the hyperfine field of that order, which would split it.", "Where the asymmetry is near 1, Vzz's sign and axis say little.", "The remaining notes are on the crystal's structure and ground state.", "In its magnetic order, a distortion strains the crystal by up to 0.4% and shifts atoms by up to 0.03 Å, which is averaged out in the structure that is given."]}, "run_times": {"this_property": ["r²SCAN+rVV10 single point with electric field gradients, 2 runs (14 atoms, 80 k-points, spin-polarised): 54 s to 7.5 min each on 16 vCPUs (Intel Xeon).", "r²SCAN+rVV10 single point (14 atoms, 80 k-points, spin-polarised): 76 s on 16 vCPUs (Intel Xeon).", "Together these used 2.6 vCPU-hours."]}}